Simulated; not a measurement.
{"material": "amorphous SiO₂/largely crystalline HfO₂ with an oxide layer of 50% La and 50% W, at 10.9×10¹⁴ cations/cm²", "family": "thinner and thicker dipole layers between amorphous silica and largely crystalline hafnia", "design": {"dopant": "W", "codopant": "La", "share": 50, "cations": 12}, "added_cations_1e14_per_cm2": {"La": 5.44, "W": 5.44}, "method": "Learned potentials made this structure. NEP89 quenched the two films, and PET-MAD relaxed them, and then, with every mass set to 25 u, melted the middle of the stack at 5000 K, held it at 3200 K for 4.5 ps, cooled it to 1400 K in 9 ps and then to 100 K, and relaxed it. r²SCAN at 500 eV (PAW, Γ point, dipole correction) then relaxed it for up to 12 steps, towards 0.12 eV/Å. Atoms tagged 0 stayed where the potentials put them, and those tagged 2 moved as one body. The undoped stacks' and crystalline oxides' values were calculated beforehand in the DFT code, with the same PAW files. A threshold shift is the vacuum step of a blank, which is the same stack with a layer of HfO₂, less this stack's. The blank's layer has as many cations as this one. What HSE06 adds to the blank is taken from a blank with eight. No cell was tested for whether bonds still join the silica to the hafnia.", "check_against_measurements": "At this dose the method failed its check. With La, Al and Y, mean shifts from the blank were 0.37 V off, where predicting no shift gives 0.29, though the three came out in the measured order. From the stack with no layer, which wasn't the check's zero, they were 0.20 V off. The measured values were interpolated or scaled from other doses, and the other elements and quantities are unchecked at this one. Measured with La alone, in other stacks: −55 mV for each 10¹⁴/cm² (Suarez-Segovia et al., IEEE Electron Device Letters), and −0.35 V from a cap of unknown dose (Sato et al., VLSI Symposium 2008). No measured shift was compared for W.", "limits": "There is no silicon channel, gate metal or fixed charge, and the layer was put at the interface by hand. The potentials have no explicit long-range electrostatics. PET-MAD's energies favour large dipoles more than r²SCAN's do, so it probably exaggerates differences between layers. The slab's free faces can set its gap. The melt's height is fixed by an assumed volume for each oxide, which the added thickness mostly repeats.", "note": "This is one small glass. Its step scatters from glass to glass by 0.6 to 1.2 V, depending on the layer, so only the mean of many is a prediction. A state's shares are as the DFT code divides it among the atoms, and another division would give other shares.", "zero_of_the_shifts": "The blank only adds HfO₂ to HfO₂, which should shift nothing, yet its vacuum step lies 0.41 ± 0.05 V from that of the stack with no layer, for an unknown cause. So the zero of these shifts is unsure by about that much, and those from the blank were mostly more negative than the measured ones.", "threshold_shift_of_all_cells_V": {"mean": -0.725, "standard_error": 0.071, "cells": 125, "mean_from_the_stack_with_no_layer": -0.318}, "r2SCAN": {"vacuum_step_hafnia_less_silica_eV": -1.159, "slab_gap_eV": 2.867, "highest_filled_state_shares": {"Si": 0.04, "O": 0.94, "Hf": 0.0, "W": 0.0, "La": 0.02}, "lowest_empty_state_shares": {"Si": 0.01, "O": 0.4, "Hf": 0.0, "W": 0.54, "La": 0.04}, "threshold_shift_V": 0.113, "largest_force_left_eV_per_angstrom": 0.411, "dopants": {"La": {"effective_coordination_number": 5.87, "oxygen_bond_angstrom": 2.471, "share_of_its_oxygens_on_Si": 0.25, "share_of_its_oxygens_on_Hf": 0.38}, "W": {"effective_coordination_number": 4.31, "oxygen_bond_angstrom": 1.82, "share_of_its_oxygens_on_Si": 0.33, "share_of_its_oxygens_on_Hf": 0.15}}, "Si_O_Si_bridges": 42, "oxygens_on_one_Si": 12, "O_O_bonds": 0}, "structure_from_the_learned_potentials": {"cell_angstrom": [10.5, 10.5, 32.0], "elements": "Si O O Si Si Si Si O O Si Si O Si O O O O O O Si O O Si O O O O Si O Si O Si O O O O O O Si O O O Si O Si O Si Si O Si O Si Si O O Si O O O O O O O Si O Si O O O O O O O O O Hf Hf Hf O O O Hf O Hf O Hf O Hf Hf Hf O O O Hf O O Hf Hf O O Hf Hf O O O Hf O O Hf O O Hf O O O O O Hf Hf O O Hf O O Hf O O Hf Hf O O O O O O O O O O O Hf O O O W O O La O O O La O W O W W O O O La W O O La O O O O La O O O O O O O W La O O O O", "tags": "000110000011010101110110011001011111011101001111100011011110010010101010121212222212222122112112112121211122111211212122112212222111211211211122111111111111111111111111111111111111111", "positions_angstrom": [[0.76, 0.581, 5.915], [4.452, 4.374, 8.081], [8.65, 3.185, 6.804], [2.632, 3.868, 11.763], [10.333, 4.876, 10.445], [4.683, 7.5, 6.614], [5.706, 1.906, 6.007], [0.191, 9.733, 6.622], [2.17, 0.05, 5.262], [8.631, 1.666, 6.215], [5.874, 8.323, 10.097], [4.445, 7.33, 10.285], [9.533, 9.768, 7.764], [9.12, 4.552, 11.46], [4.379, 6.017, 6.001], [1.147, 4.092, 11.044], [1.183, 1.844, 6.84], [1.227, 0.854, 10.572], [8.968, 0.279, 14.405], [8.505, 1.002, 13.007], [5.341, 3.475, 5.743], [5.544, 9.794, 9.299], [6.771, 2.545, 16.216], [3.704, 10.429, 7.517], [3.813, 7.754, 7.97], [3.177, 10.141, 11.781], [0.207, 6.465, 10.666], [9.352, 4.511, 7.408], [2.787, 3.875, 6.104], [7.185, 5.059, 14.892], [4.206, 8.718, 5.624], [8.844, 4.154, 12.974], [10.01, 10.004, 9.263], [5.116, 5.143, 19.166], [5.792, 3.346, 17.248], [6.905, 0.682, 12.977], [7.197, 1.58, 5.464], [6.21, 8.212, 11.65], [3.216, 4.386, 9.105], [6.651, 9.913, 15.388], [8.646, 0.603, 7.457], [3.781, 4.112, 10.572], [1.56, 3.396, 7.051], [2.054, 3.38, 8.597], [3.144, 7.304, 9.31], [3.125, 4.877, 12.875], [1.085, 7.767, 11.149], [2.782, 1.012, 11.01], [1.935, 8.22, 9.814], [7.62, 7.162, 7.763], [9.89, 1.242, 5.222], [4.726, 0.668, 8.547], [5.957, 0.43, 14.283], [2.798, 2.269, 12.04], [8.622, 8.436, 7.76], [10.418, 10.415, 10.748], [6.922, 7.289, 9.263], [3.836, 1.288, 9.767], [9.908, 4.98, 23.078], [9.582, 4.357, 9.004], [0.354, 4.46, 6.772], [0.202, 9.046, 11.534], [4.675, 0.869, 5.288], [4.265, 4.461, 6.456], [9.233, 0.595, 11.626], [3.661, 10.243, 5.892], [2.509, 5.838, 9.116], [8.454, 5.859, 7.179], [5.642, 5.222, 15.261], [5.608, 1.663, 7.624], [8.831, 2.574, 13.198], [6.298, 7.531, 6.876], [4.466, 6.792, 21.105], [6.438, 1.514, 26.776], [1.125, 1.45, 19.305], [5.0, 1.513, 25.25], [5.97, 1.431, 21.501], [10.255, 5.008, 25.246], [6.112, 10.262, 24.963], [8.883, 5.007, 26.714], [3.586, 6.768, 24.771], [10.25, 1.512, 25.247], [8.351, 4.983, 19.352], [4.998, 8.514, 25.256], [3.584, 10.266, 24.768], [7.585, 10.261, 26.348], [8.844, 3.252, 24.763], [3.216, 6.816, 22.73], [7.588, 6.76, 26.348], [7.589, 3.257, 26.346], [7.526, 2.498, 20.686], [0.238, 8.416, 19.171], [3.627, 8.518, 26.728], [0.728, 4.953, 21.507], [3.852, 5.924, 16.973], [8.838, 6.762, 24.764], [3.266, 10.205, 22.686], [8.568, 10.232, 22.643], [1.186, 8.513, 26.775], [2.185, 5.021, 22.948], [2.335, 6.762, 26.353], [8.574, 3.117, 22.516], [6.121, 3.261, 24.955], [9.988, 1.502, 23.068], [1.879, 10.225, 21.147], [3.417, 3.272, 22.667], [0.872, 3.26, 24.955], [6.444, 5.009, 26.776], [0.881, 1.536, 21.447], [2.121, 8.499, 22.883], [9.729, 2.926, 17.89], [2.337, 3.26, 26.349], [10.025, 3.207, 21.078], [7.071, 6.804, 21.028], [0.864, 6.762, 24.962], [4.675, 8.47, 23.111], [0.862, 10.263, 24.962], [8.484, 6.701, 22.625], [2.333, 10.264, 26.352], [8.879, 8.512, 26.719], [9.354, 8.442, 15.863], [5.898, 8.574, 21.372], [3.628, 1.513, 26.724], [3.593, 3.259, 24.767], [5.778, 5.133, 21.254], [6.113, 6.763, 24.965], [1.192, 5.01, 26.775], [10.249, 8.513, 25.248], [5.004, 5.01, 25.251], [5.93, 8.429, 19.341], [7.412, 4.817, 22.483], [7.415, 8.508, 22.818], [8.835, 10.263, 24.761], [4.73, 5.08, 23.043], [4.721, 1.533, 23.143], [6.439, 8.512, 26.778], [9.754, 6.765, 21.116], [4.686, 10.266, 21.247], [1.186, 1.516, 26.777], [7.387, 1.454, 22.983], [0.622, 8.568, 21.228], [9.845, 10.428, 21.029], [3.632, 5.011, 26.72], [8.878, 1.507, 26.721], [8.531, 10.029, 16.123], [7.21, 10.263, 20.966], [7.768, 9.512, 17.764], [8.227, 7.478, 18.993], [4.25, 1.198, 19.024], [8.022, 6.412, 15.115], [1.806, 6.765, 21.114], [1.208, 9.023, 17.018], [6.672, 6.423, 17.417], [3.18, 9.085, 13.371], [5.855, 1.873, 15.055], [2.668, 1.738, 18.351], [9.784, 4.601, 18.408], [0.786, 5.071, 19.328], [9.875, 4.862, 14.058], [2.258, 7.689, 12.31], [5.106, 9.704, 17.776], [9.94, 6.592, 14.881], [4.479, 10.391, 13.975], [0.976, 6.891, 15.745], [2.947, 6.454, 19.069], [3.198, 8.466, 18.04], [9.936, 0.254, 16.977], [7.316, 4.749, 13.272], [9.626, 5.774, 17.1], [8.793, 1.116, 19.129], [4.922, 3.246, 21.231], [4.238, 7.795, 13.995], [2.772, 3.408, 17.892], [7.755, 3.729, 15.654], [2.248, 1.524, 22.924], [2.043, 3.312, 21.143], [2.584, 0.637, 16.954], [5.403, 5.202, 17.326], [4.997, 6.219, 12.512], [10.114, 7.465, 13.44], [1.954, 9.424, 14.54], [9.94, 8.572, 22.998], [7.564, 1.374, 16.965]]}, "structure_after_r2SCAN": {"cell_angstrom": [10.5, 10.5, 32.0], "elements": "Si O O Si Si Si Si O O Si Si O Si O O O O O O Si O O Si O O O O Si O Si O Si O O O O O O Si O O O Si O Si O Si Si O Si O Si Si O O Si O O O O O O O Si O Si O O O O O O O O O Hf Hf Hf O O O Hf O Hf O Hf O Hf Hf Hf O O O Hf O O Hf Hf O O Hf Hf O O O Hf O O Hf O O Hf O O O O O Hf Hf O O Hf O O Hf O O Hf Hf O O O O O O O O O O O Hf O O O W O O La O O O La O W O W W O O O La W O O La O O O O La O O O O O O O W La O O O O", "tags": "000110000011010101110110011001011111011101001111100011011110010010101010121212222212222122112112112121211122111211212122112212222111211211211122111111111111111111111111111111111111111", "positions_angstrom": [[0.76, 0.581, 5.915], [4.452, 4.374, 8.081], [8.65, 3.185, 6.804], [2.56, 3.862, 11.759], [10.295, 4.905, 10.439], [4.683, 7.5, 6.614], [5.706, 1.906, 6.007], [0.191, 9.733, 6.622], [2.17, 0.05, 5.262], [8.631, 1.666, 6.215], [5.837, 8.325, 10.107], [4.406, 7.331, 10.278], [9.533, 9.768, 7.764], [9.051, 4.59, 11.408], [4.379, 6.017, 6.001], [1.09, 4.1, 11.033], [1.183, 1.844, 6.84], [1.172, 0.948, 10.451], [8.761, 0.355, 14.318], [8.381, 1.066, 12.884], [5.341, 3.475, 5.743], [5.518, 9.802, 9.301], [6.424, 2.651, 15.922], [3.704, 10.429, 7.517], [3.813, 7.754, 7.97], [3.028, 10.118, 11.629], [0.173, 6.497, 10.655], [9.352, 4.511, 7.408], [2.787, 3.875, 6.104], [6.974, 5.179, 14.737], [4.206, 8.718, 5.624], [8.714, 4.216, 12.91], [9.988, 9.973, 9.263], [4.694, 5.115, 18.833], [5.303, 3.378, 16.852], [6.799, 0.7, 12.696], [7.197, 1.58, 5.464], [6.123, 8.254, 11.67], [3.208, 4.396, 9.105], [6.376, 10.001, 15.097], [8.646, 0.603, 7.457], [3.726, 4.15, 10.594], [1.56, 3.396, 7.051], [2.054, 3.38, 8.597], [3.117, 7.306, 9.294], [2.989, 4.856, 12.905], [1.051, 7.8, 11.12], [2.722, 1.047, 10.926], [1.896, 8.217, 9.77], [7.62, 7.162, 7.763], [9.89, 1.242, 5.222], [4.726, 0.668, 8.547], [5.786, 0.549, 13.97], [2.743, 2.262, 12.005], [8.622, 8.436, 7.76], [10.408, 10.47, 10.713], [6.903, 7.313, 9.262], [3.822, 1.328, 9.732], [9.173, 4.881, 22.801], [9.582, 4.357, 9.004], [0.354, 4.46, 6.772], [0.245, 9.127, 11.528], [4.675, 0.869, 5.288], [4.265, 4.461, 6.456], [9.233, 0.67, 11.577], [3.661, 10.243, 5.892], [2.487, 5.841, 9.085], [8.454, 5.859, 7.179], [5.392, 5.332, 14.946], [5.608, 1.663, 7.624], [8.665, 2.632, 13.14], [6.298, 7.531, 6.876], [3.819, 6.644, 20.785], [5.692, 1.422, 26.499], [1.369, 1.32, 19.155], [4.254, 1.421, 24.973], [5.105, 1.383, 21.146], [9.51, 4.916, 24.969], [5.367, 10.17, 24.686], [8.137, 4.915, 26.437], [2.841, 6.676, 24.494], [9.504, 1.42, 24.97], [7.799, 4.957, 18.87], [4.252, 8.422, 24.979], [2.839, 10.174, 24.491], [6.84, 10.169, 26.071], [8.099, 3.16, 24.486], [2.574, 6.699, 22.433], [6.842, 6.668, 26.071], [6.843, 3.165, 26.069], [6.555, 2.75, 20.508], [-0.315, 8.304, 18.93], [2.881, 8.426, 26.451], [0.01, 4.896, 21.271], [3.401, 5.913, 16.61], [8.092, 6.67, 24.486], [2.517, 10.082, 22.43], [7.846, 10.212, 22.329], [0.44, 8.421, 26.498], [1.447, 4.973, 22.721], [1.59, 6.67, 26.076], [7.823, 3.057, 22.27], [5.376, 3.169, 24.678], [9.276, 1.414, 22.797], [1.072, 10.091, 20.966], [2.618, 3.203, 22.424], [0.126, 3.168, 24.678], [5.698, 4.916, 26.499], [0.164, 1.435, 21.161], [1.412, 8.348, 22.637], [9.299, 2.747, 17.788], [1.592, 3.168, 26.072], [9.207, 3.046, 20.738], [6.397, 6.683, 20.759], [0.119, 6.67, 24.685], [3.967, 8.349, 22.829], [0.117, 10.171, 24.685], [7.759, 6.644, 22.352], [1.588, 10.172, 26.075], [8.133, 8.42, 26.441], [9.071, 8.525, 15.742], [5.193, 8.491, 21.05], [2.883, 1.421, 26.447], [2.848, 3.167, 24.49], [5.136, 4.955, 20.986], [5.368, 6.671, 24.687], [0.446, 4.918, 26.498], [9.504, 8.421, 24.971], [4.259, 4.918, 24.974], [5.426, 8.391, 19.056], [6.686, 4.78, 22.32], [6.704, 8.47, 22.464], [8.089, 10.171, 24.484], [4.022, 4.972, 22.772], [3.979, 1.46, 22.839], [5.693, 8.42, 26.501], [9.067, 6.662, 20.85], [3.889, 10.123, 20.976], [0.44, 1.424, 26.5], [6.672, 1.396, 22.648], [-0.034, 8.397, 20.998], [9.072, 10.459, 20.649], [2.886, 4.919, 26.443], [8.133, 1.415, 26.444], [8.192, 10.087, 15.98], [6.45, 10.307, 20.676], [7.248, 9.513, 17.506], [7.696, 7.449, 18.771], [4.438, 1.252, 18.951], [7.781, 6.544, 14.964], [1.157, 6.652, 20.834], [0.824, 9.226, 17.003], [6.138, 6.579, 17.111], [3.003, 9.207, 13.312], [5.727, 2.061, 14.593], [2.821, 1.766, 18.228], [9.319, 4.47, 18.095], [0.238, 4.95, 19.124], [9.704, 4.942, 14.0], [2.217, 7.688, 12.291], [4.698, 9.386, 17.234], [9.719, 6.699, 14.784], [4.272, 10.586, 13.74], [0.705, 7.094, 15.699], [2.347, 6.269, 18.743], [2.723, 8.335, 17.867], [9.474, 0.315, 16.982], [7.184, 4.799, 13.152], [9.445, 5.536, 16.696], [7.793, 1.26, 19.011], [3.969, 3.205, 20.892], [4.065, 8.005, 14.096], [2.648, 3.467, 17.855], [7.466, 3.884, 15.611], [1.506, 1.415, 22.644], [1.183, 3.251, 20.986], [2.774, 0.636, 16.826], [4.955, 5.25, 17.015], [4.765, 6.304, 12.602], [9.925, 7.507, 13.305], [1.762, 9.615, 14.442], [9.216, 8.506, 22.701], [7.122, 1.443, 16.699]]}, "run_times": ["melt and quench of 2 cells with the learned potential PET-MAD, 64 runs (183 atoms): 2,870 to 6,989 s each on 4 vCPUs (AMD EPYC, Intel Xeon).", "r²SCAN relaxation, 127 runs (183 atoms): 169 to 1,057 s each on 16 vCPUs (AMD EPYC, Intel Xeon).", "HSE06 single point, 3 runs (183 atoms): 567 to 1,254 s each on 16 vCPUs (AMD EPYC, Intel Xeon)."]}